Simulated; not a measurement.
{"formula": "EuSnF7", "space_group": "P2_1", "property": "electric field gradients and quadrupole couplings", "method": {"name": "r²SCAN", "program": "dft", "known_error": "In our tests on 74 crystals, none a known magnet or with a U, 83 quadrupole couplings lay typically 10% from the measured ones, but small ones can be far off, and in four salts with nearly degenerate d orbitals Fe's Mössbauer splittings were mostly 1.6 to 3 times too large."}, "notes": ["The gradients are for atoms at rest. Vzz is the tensor's principal value of largest size. A site's number counts its element's sites in the structure's order.", "Spin–orbit coupling is left out, which can move the gradients at and beside Eu and Sn. In our tests it moved some heavy elements' by next to nothing, and Bi's in Bi₂Se₃ by over half.", "The gradients are those of the magnetic state, whose order, uneven filling of the orbitals or slight distortion can give a site a gradient or an asymmetry that the structure's symmetry forbids. Where it makes a site's atoms differ, the largest is given.", "The remaining notes are on the crystal's structure and ground state.", "A real form can lie above another if it is made at high pressure or temperature. DFT can also misrank two forms, as r²SCAN puts rutile above anatase, and hcp Co above bcc.", "r²SCAN puts Eu's filled 4f levels too high, which narrows the gap of a compound of divalent Eu or closes it, and its volume can be 5% too small. It also binds trivalent Eu too weakly, by about 0.6 eV for each Eu atom beyond its usual error, in our test against measurement.", "Beside the open 4f shell of trivalent Ce, Eu or Yb, the gap in r²SCAN usually opens at the 4f levels, and was 4 to 8 times too narrow in our tests on five oxides.", "With spin–orbit coupling a gap in r²SCAN is usually too narrow, so it needn't be nearer the real one than the gap without.", "r²SCAN can choose the wrong magnetic order, or give one to a crystal that really has none."], "caution": "Some of these results are doubtful; see the notes after them.", "values": {"sites": {"Eu": {"Vzz_1e21_V_per_m2": null}, "Sn": {"Vzz_1e21_V_per_m2": -2.04, "asymmetry": 0.86}, "F1": {"Vzz_1e21_V_per_m2": 13.0, "asymmetry": 0.11, "Vzz_axis": "towards a neighbouring Sn"}, "F2": {"Vzz_1e21_V_per_m2": 5.88, "asymmetry": 0.48, "Vzz_axis": "towards a neighbouring Eu"}, "F3": {"Vzz_1e21_V_per_m2": 12.6, "asymmetry": 0.04, "Vzz_axis": "towards a neighbouring Sn"}, "F4": {"Vzz_1e21_V_per_m2": 13.7, "asymmetry": 0.03, "Vzz_axis": "towards a neighbouring Sn"}, "F5": {"Vzz_1e21_V_per_m2": 12.8, "asymmetry": 0.11, "Vzz_axis": "towards a neighbouring Sn"}, "F6": {"Vzz_1e21_V_per_m2": 12.9, "asymmetry": 0.09, "Vzz_axis": "towards a neighbouring Sn"}, "F7": {"Vzz_1e21_V_per_m2": 12.5, "asymmetry": 0.07, "Vzz_axis": "towards a neighbouring Sn"}}}, "structure": {"cell": {"a": 6.092, "b": 5.708, "c": 8.239, "beta": 102.32}, "sites": [["Eu", "2a", 0.1575, 0, 0.1887], ["Sn", "2a", 0.3109, -0.0099, 0.7253], ["F", "2a", 0.0567, 0.2078, 0.7111], ["F", "2a", 0.0475, 0.3139, 0.0267], ["F", "2a", 0.1114, 0.7131, 0.7074], ["F", "2a", 0.2634, -0.0009, 0.4822], ["F", "2a", 0.3655, -0.0135, 0.9693], ["F", "2a", 0.4641, 0.7436, 0.2609], ["F", "2a", 0.4403, 0.2684, 0.2692]], "relaxed_in": "r²SCAN", "starting_structure": "a measured one from the Crystallography Open Database"}, "ground_state": {"method": "r²SCAN", "program": "dft", "energy_above_hull_meV_per_atom": 8, "magnetic_order": "ferromagnetic", "kind_of_order_is_decided_in_this_method": false}, "notes_on_the_results": {"notes": ["In 10²¹ V/m², Vzz comes out as +6.36 (asymmetry 0.66) at Eu. That isn't given as a value, since the f shell isn't half full, and this calculation can't be relied on for which of its orbitals are filled.", "By Löwdin's projections, F1's p orbital along the axis of Vzz holds 1.75 electrons, and the two across it 1.93 each on average; F4's p orbital along the axis of Vzz holds 1.75 electrons, and the two across it 1.94 each on average; F6's p orbital along the axis of Vzz holds 1.76 electrons, and the two across it 1.93 each on average. These counts move charge from anions to cations, so they compare only between sites with like neighbours, and to about 0.03 electron. In our tests an imbalance of under 0.2 electron followed the gradient poorly.", "Where the asymmetry is near 1, Vzz's sign and axis say little.", "The remaining notes are on the crystal's structure and ground state.", "The crystal lies 8 meV per atom above another structure of this formula, one from the Materials Project in space group P2_1/c.", "Its Eu has a moment of about 6 μB, which marks it as trivalent, or nearly so. The real trivalent ion has no moment in its ground state, since its orbital moment, which is left out here, cancels its spin. r²SCAN also puts its one empty majority-spin 4f level at or just above the Fermi level, which closes any real gap or makes it far too narrow.", "The magnetic order is undecided, since the lowest states are too close to rank with confidence."]}, "run_times": {"this_property": ["r²SCAN single point with electric field gradients (18 atoms, 144 k-points, spin-polarised): 3.7 min on 16 vCPUs (AMD EPYC).", "r²SCAN single point (18 atoms, 144 k-points, spin-polarised): 3.5 min on 16 vCPUs (AMD EPYC).", "Together these used 1.9 vCPU-hours."]}}